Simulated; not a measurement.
{"formula": "Pr2ZnPdO6", "space_group": "P2_1/c", "property": "electric field gradients and quadrupole couplings", "method": {"name": "r²SCAN", "program": "our DFT code", "known_error": "In our tests on 74 crystals, 83 quadrupole couplings of various elements lay typically 10% from the measured ones, and within 25% four times in five, though small ones can be far off."}, "notes": ["The gradients are for atoms at rest. Vzz is the tensor's principal value of largest size. A coupling is the size of eQVzz/h, for the isotope's tabulated quadrupole moment Q (Stone, IAEA, INDC(NDS)-0833, 2021). A site's number counts its element's sites in the structure's order.", "Any hyperfine field from the 4f moments of Pr is left out.", "The remaining notes are on the crystal's structure and ground state.", "Pr is calculated as trivalent, with its 4f electrons held in the core, so their moment and levels are left out. Its PAW file is pslibrary's, regenerated with an added f projector that was set by agreement with VASP.", "Pr's filled 4f level can really lie above the anions' bands, and narrow the gap greatly.", "The gap of an oxide of Zn, Cd, In or tetravalent Sn in r²SCAN is often half the real one."], "caution": "Some of these results are doubtful; see the notes after them.", "structure": {"cell": {"a": 5.512, "b": 5.7, "c": 9.584, "beta": 125.06}, "sites": [["Pr", "4e", 0.2637, 0.0581, 0.7496], ["Zn", "2a", 0, 0, 0], ["Pd", "2d", 0.5, 0, 0.5], ["O", "4e", 0.1632, 0.0226, 0.2525], ["O", "4e", 0.2543, 0.702, 0.047], ["O", "4e", 0.349, 0.2097, 0.048]], "relaxed_in": "r²SCAN", "starting_structure": "a calculated one from the Alexandria database"}, "values": {"sites": {"Pr": {"Vzz_1e21_V_per_m2": null}, "Zn": {"Vzz_1e21_V_per_m2": -0.97, "asymmetry": 0.61, "Vzz_axis": "towards a neighbouring O", "isotope": "67Zn", "quadrupole_coupling_size_MHz": 2.86, "highest_NQR_line_MHz": 0.808}, "Pd": {"Vzz_1e21_V_per_m2": null}, "O1": {"Vzz_1e21_V_per_m2": 12.0, "asymmetry": 0.1, "isotope": "17O", "quadrupole_coupling_size_MHz": 7.42, "highest_NQR_line_MHz": 2.22}, "O2": {"Vzz_1e21_V_per_m2": 11.9, "asymmetry": 0.07, "isotope": "17O", "quadrupole_coupling_size_MHz": 7.36, "highest_NQR_line_MHz": 2.21}, "O3": {"Vzz_1e21_V_per_m2": 12.1, "asymmetry": 0.1, "isotope": "17O", "quadrupole_coupling_size_MHz": 7.5, "highest_NQR_line_MHz": 2.24}}}, "ground_state": {"method": "r²SCAN", "program": "our DFT code", "energy_above_hull_meV_per_atom": 0, "magnetic_order_without_4f_moments": "none"}, "notes_on_the_results": {"notes": ["In 10²¹ V/m², Vzz comes out as −10.6 (asymmetry 0.20) at Pr. That isn't given as a value, since the 4f electrons are frozen as a round shell, which leaves out their own gradient.", "In 10²¹ V/m², Vzz comes out as −0.73 (asymmetry 0.84) at Pd. That isn't given as a value, since it's what is left of large parts that cancel, on which our codes have disagreed.", "Where the asymmetry is near 1, Vzz's sign and axis say little."]}, "run_times": {"this_property": ["Our DFT code, r²SCAN single point with electric field gradients (20 atoms, 150 k-points): 14 s on 16 vCPUs (Intel Xeon)."]}}